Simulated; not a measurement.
{"material": "amorphous Ta₀.₉Ga₀.₁O₂.₄ on GaN", "family": "amorphous insulators on GaN and silicon carbide", "design": {"channel": "GaN", "host": "Ta", "guest": "Ga", "share": 0.1, "nitrogen": 0}, "what": "one periodic stack of amorphous Ta₀.₉Ga₀.₁O₂.₄ and GaN(0001), with two interfaces", "formula": "Ga123Ta27H18N120O81", "method": "Quenched from the melt with the learned potential PET-MAD, and partly relaxed in r²SCAN with the channel's inner planes held. The barriers use this stack's line-up, HSE06 edges for the channel, and dielectric-dependent PBE0 edges for the vibrating glass. The channel is two mirrored halves, whose backs are capped with hydrogen and face each other across a gap.", "check_against_measurements": {"summary": "Barriers for holes were compared with 18 photoemission values from three groups, mostly of simple oxides on GaN. A change of insulator within one group's values was 0.63 eV off, against 1.03 eV for predicting no change, but among the metal oxides alone it was hardly better than predicting no change. Barriers for electrons failed the same check (1.6 eV off, no better than no change), and oxynitrides, the interface's own dipole and the other properties are unchecked.", "properties": {"barrier for holes": {"bar": "missed, with an error in a change of 0.63 eV, where 0.5 was allowed and predicting no change gives 1.03", "least_change_taken_as_resolved": "0.65 eV"}}, "failed": {"barrier for electrons": "an error in a change of 1.63 eV, against a bar of 0.50 and 1.60 for predicting no change"}}, "known_limit": "Against 12 measured cases on GaN and SiC, ten of this method's conduction edges were within about 0.8 eV, as often high as low. MgO's was about 3 eV too low, and that of an oxide of Al and Ti 1.5 eV too high. So a change in the barrier for electrons between insulators was no better than predicting none.", "caveats": ["By our own rule, a cell is partly crystallised if its cations' strongest Bragg peak is over half a perfect crystal's. Glassy ones have 0.15 to 0.4 of it, and some lie between.", "The hybrid's gaps of these glasses can miss those of real films by about 2 eV either way. Silica's is 9.9 eV against a measured 8.9 (Afanas'ev and Stesmans, 2000), and MgO's barriers on GaN are 2.3 eV for holes and 0.1 for electrons, against a measured 1.2 and 2.8 (Supardan and colleagues, 2019)."], "against_photoemission": "This very pair wasn't compared. In the check's Ta₂O₅ on GaN, the insulator's conduction edge over the channel's valence edge is 0.78 eV above one group's measured value, and the barrier for holes is 0.44 eV above one group's measured value. This design may miss by another amount.", "quench_ps": 13.8, "partly_crystallised": false, "strongest_bragg_peak_of_the_cations": 0.27, "barriers_ev": {"electrons": 1.369, "holes": 1.133}, "r2scan_gap_at_one_k_point_ev": 2.341, "largest_force_left_ev_angstrom": 0.052, "structure_from_learned_potential": {"lattice_angstrom": [[9.567, 5.524, 0.0], [-9.567, 5.524, 0.0], [0.0, 0.0, 46.379]], "sites_fractional": [["Ga", 0.9991, 0.4999, 0.6019], ["Ga", 0.1702, 0.8358, 0.6037], ["Ga", 0.0016, 0.003, 0.6054], ["Ga", 0.1636, 0.3315, 0.6046], ["Ga", 0.3356, 0.666, 0.603], ["Ga", 0.3351, 0.1707, 0.6053], ["Ga", 0.4997, 0.5042, 0.6059], ["Ga", 0.6704, 0.8344, 0.6031], ["Ga", 0.5026, 0.0014, 0.6052], ["Ga", 0.6642, 0.3407, 0.6064], ["Ga", 0.8374, 0.6694, 0.6024], ["Ga", 0.8298, 0.1654, 0.6057], ["N", 0.1689, 0.6677, 0.5898], ["N", 0.3375, 0.0045, 0.5918], ["N", 0.1676, 0.1669, 0.5913], ["N", 0.3307, 0.4969, 0.5909], ["N", 0.5021, 0.8337, 0.5907], ["N", 0.4985, 0.3377, 0.5909], ["N", 0.6669, 0.666, 0.5906], ["N", 0.8353, 0.0033, 0.5905], ["N", 0.6672, 0.1733, 0.5923], ["N", 0.8324, 0.5004, 0.5906], ["N", 0.0056, 0.8391, 0.5904], ["N", 0.9964, 0.3307, 0.5909], ["Ga", 0.1672, 0.6671, 0.5483], ["Ga", 0.3343, 0.0011, 0.5493], ["Ga", 0.1669, 0.1664, 0.5492], ["Ga", 0.3332, 0.499, 0.5489], ["Ga", 0.5004, 0.8336, 0.5487], ["Ga", 0.4999, 0.3341, 0.5493], ["Ga", 0.6659, 0.6659, 0.5487], ["Ga", 0.8341, 0.0009, 0.5488], ["Ga", 0.6672, 0.1682, 0.5497], ["Ga", 0.8323, 0.4993, 0.5486], ["Ga", 0.0012, 0.8349, 0.5487], ["Ga", 0.9993, 0.3322, 0.5489], ["N", 0.0, 0.5, 0.5352], ["N", 0.1667, 0.8333, 0.5352], ["N", 0.0, 0.0, 0.5352], ["N", 0.1667, 0.3333, 0.5352], ["N", 0.3333, 0.6667, 0.5352], ["N", 0.3333, 0.1667, 0.5352], ["N", 0.5, 0.5, 0.5352], ["N", 0.6667, 0.8333, 0.5352], ["N", 0.5, 0.0, 0.5352], ["N", 0.6667, 0.3333, 0.5352], ["N", 0.8333, 0.6667, 0.5352], ["N", 0.8333, 0.1667, 0.5352], ["Ga", 0.0, 0.5, 0.493], ["Ga", 0.1667, 0.8333, 0.493], ["Ga", 0.0, 0.0, 0.493], ["Ga", 0.1667, 0.3333, 0.493], ["Ga", 0.3333, 0.6667, 0.493], ["Ga", 0.3333, 0.1667, 0.493], ["Ga", 0.5, 0.5, 0.493], ["Ga", 0.6667, 0.8333, 0.493], ["Ga", 0.5, 0.0, 0.493], ["Ga", 0.6667, 0.3333, 0.493], ["Ga", 0.8333, 0.6667, 0.493], ["Ga", 0.8333, 0.1667, 0.493], ["N", 0.1667, 0.6667, 0.4792], ["N", 0.3333, 1.0, 0.4792], ["N", 0.1667, 0.1667, 0.4792], ["N", 0.3333, 0.5, 0.4792], ["N", 0.5, 0.8333, 0.4792], ["N", 0.5, 0.3333, 0.4792], ["N", 0.6667, 0.6667, 0.4792], ["N", 0.8333, 1.0, 0.4792], ["N", 0.6667, 0.1667, 0.4792], ["N", 0.8333, 0.5, 0.4792], ["N", 0.0, 0.8333, 0.4792], ["N", 1.0, 0.3333, 0.4792], ["Ga", 0.1667, 0.6667, 0.437], ["Ga", 0.3333, 1.0, 0.437], ["Ga", 0.1667, 0.1667, 0.437], ["Ga", 0.3333, 0.5, 0.437], ["Ga", 0.5, 0.8333, 0.437], ["Ga", 0.5, 0.3333, 0.437], ["Ga", 0.6667, 0.6667, 0.437], ["Ga", 0.8333, 1.0, 0.437], ["Ga", 0.6667, 0.1667, 0.437], ["Ga", 0.8333, 0.5, 0.437], ["Ga", 0.0, 0.8333, 0.437], ["Ga", 1.0, 0.3333, 0.437], ["N", 0.0, 0.5, 0.4232], ["N", 0.1667, 0.8333, 0.4232], ["N", 0.0, 0.0, 0.4232], ["N", 0.1667, 0.3333, 0.4232], ["N", 0.3333, 0.6667, 0.4232], ["N", 0.3333, 0.1667, 0.4232], ["N", 0.5, 0.5, 0.4232], ["N", 0.6667, 0.8333, 0.4232], ["N", 0.5, 0.0, 0.4232], ["N", 0.6667, 0.3333, 0.4232], ["N", 0.8333, 0.6667, 0.4232], ["N", 0.8333, 0.1667, 0.4232], ["Ga", 0.0, 0.5, 0.381], ["Ga", 0.1667, 0.8333, 0.381], ["Ga", 0.0, 0.0, 0.381], ["Ga", 0.1667, 0.3333, 0.381], ["Ga", 0.3333, 0.6667, 0.381], ["Ga", 0.3333, 0.1667, 0.381], ["Ga", 0.5, 0.5, 0.381], ["Ga", 0.6667, 0.8333, 0.381], ["Ga", 0.5, 0.0, 0.381], ["Ga", 0.6667, 0.3333, 0.381], ["Ga", 0.8333, 0.6667, 0.381], ["Ga", 0.8333, 0.1667, 0.381], ["N", 0.1667, 0.6667, 0.3672], ["N", 0.3333, 1.0, 0.3672], ["N", 0.1667, 0.1667, 0.3672], ["N", 0.3333, 0.5, 0.3672], ["N", 0.5, 0.8333, 0.3672], ["N", 0.5, 0.3333, 0.3672], ["N", 0.6667, 0.6667, 0.3672], ["N", 0.8333, 1.0, 0.3672], ["N", 0.6667, 0.1667, 0.3672], ["N", 0.8333, 0.5, 0.3672], ["N", 0.0, 0.8333, 0.3672], ["N", 1.0, 0.3333, 0.3672], ["H", 0.3333, 1.0, 0.3452], ["H", 0.1667, 0.1667, 0.3452], ["H", 0.3333, 0.5, 0.3452], ["H", 0.5, 0.8333, 0.3452], ["H", 0.6667, 0.6667, 0.3452], ["H", 0.6667, 0.1667, 0.3452], ["H", 0.8333, 0.5, 0.3452], ["H", 0.0, 0.8333, 0.3452], ["H", 1.0, 0.3333, 0.3452], ["Ga", 0.9938, 0.5006, 0.0009], ["Ga", 0.1654, 0.8325, 0.9998], ["Ga", 0.9999, 0.0032, 0.9991], ["Ga", 0.168, 0.3338, 0.9988], ["Ga", 0.3274, 0.6653, 0.0006], ["Ga", 0.3302, 0.1681, 0.0007], ["Ga", 0.4938, 0.5025, 0.0008], ["Ga", 0.6612, 0.8349, 0.9998], ["Ga", 0.492, 0.0003, 0.0013], ["Ga", 0.6599, 0.3372, 0.0011], ["Ga", 0.8303, 0.6707, 0.0003], ["Ga", 0.8307, 0.1672, 0.9998], ["N", 0.1618, 0.6652, 0.0147], ["N", 0.3279, 0.0005, 0.0144], ["N", 0.1643, 0.1678, 0.0143], ["N", 0.3284, 0.5006, 0.0144], ["N", 0.4932, 0.8334, 0.014], ["N", 0.4931, 0.3355, 0.0148], ["N", 0.6626, 0.6699, 0.014], ["N", 0.8313, 0.0005, 0.0133], ["N", 0.6631, 0.1696, 0.0134], ["N", 0.8288, 0.5022, 0.0142], ["N", 0.9991, 0.8355, 0.0128], ["N", 0.9986, 0.3337, 0.0123], ["Ga", 0.1665, 0.6667, 0.0562], ["Ga", 0.3324, 1.0, 0.0562], ["Ga", 0.1665, 0.167, 0.0559], ["Ga", 0.3326, 0.4997, 0.0561], ["Ga", 0.4991, 0.8329, 0.056], ["Ga", 0.4988, 0.3335, 0.0563], ["Ga", 0.6661, 0.6672, 0.0559], ["Ga", 0.8335, 0.9999, 0.0555], ["Ga", 0.6665, 0.1673, 0.0558], ["Ga", 0.8329, 0.5005, 0.0562], ["Ga", 0.0003, 0.834, 0.0554], ["Ga", 0.0005, 0.3334, 0.0553], ["N", 0.0, 0.5, 0.0698], ["N", 0.1667, 0.8333, 0.0698], ["N", 0.0, 0.0, 0.0698], ["N", 0.1667, 0.3333, 0.0698], ["N", 0.3333, 0.6667, 0.0698], ["N", 0.3333, 0.1667, 0.0698], ["N", 0.5, 0.5, 0.0698], ["N", 0.6667, 0.8333, 0.0698], ["N", 0.5, 0.0, 0.0698], ["N", 0.6667, 0.3333, 0.0698], ["N", 0.8333, 0.6667, 0.0698], ["N", 0.8333, 0.1667, 0.0698], ["Ga", 0.0, 0.5, 0.112], ["Ga", 0.1667, 0.8333, 0.112], ["Ga", 0.0, 0.0, 0.112], ["Ga", 0.1667, 0.3333, 0.112], ["Ga", 0.3333, 0.6667, 0.112], ["Ga", 0.3333, 0.1667, 0.112], ["Ga", 0.5, 0.5, 0.112], ["Ga", 0.6667, 0.8333, 0.112], ["Ga", 0.5, 0.0, 0.112], ["Ga", 0.6667, 0.3333, 0.112], ["Ga", 0.8333, 0.6667, 0.112], ["Ga", 0.8333, 0.1667, 0.112], ["N", 0.1667, 0.6667, 0.1258], ["N", 0.3333, 1.0, 0.1258], ["N", 0.1667, 0.1667, 0.1258], ["N", 0.3333, 0.5, 0.1258], ["N", 0.5, 0.8333, 0.1258], ["N", 0.5, 0.3333, 0.1258], ["N", 0.6667, 0.6667, 0.1258], ["N", 0.8333, 1.0, 0.1258], ["N", 0.6667, 0.1667, 0.1258], ["N", 0.8333, 0.5, 0.1258], ["N", 0.0, 0.8333, 0.1258], ["N", 1.0, 0.3333, 0.1258], ["Ga", 0.1667, 0.6667, 0.168], ["Ga", 0.3333, 1.0, 0.168], ["Ga", 0.1667, 0.1667, 0.168], ["Ga", 0.3333, 0.5, 0.168], ["Ga", 0.5, 0.8333, 0.168], ["Ga", 0.5, 0.3333, 0.168], ["Ga", 0.6667, 0.6667, 0.168], ["Ga", 0.8333, 1.0, 0.168], ["Ga", 0.6667, 0.1667, 0.168], ["Ga", 0.8333, 0.5, 0.168], ["Ga", 0.0, 0.8333, 0.168], ["Ga", 1.0, 0.3333, 0.168], ["N", 0.0, 0.5, 0.1818], ["N", 0.1667, 0.8333, 0.1818], ["N", 0.0, 0.0, 0.1818], ["N", 0.1667, 0.3333, 0.1818], ["N", 0.3333, 0.6667, 0.1818], ["N", 0.3333, 0.1667, 0.1818], ["N", 0.5, 0.5, 0.1818], ["N", 0.6667, 0.8333, 0.1818], ["N", 0.5, 0.0, 0.1818], ["N", 0.6667, 0.3333, 0.1818], ["N", 0.8333, 0.6667, 0.1818], ["N", 0.8333, 0.1667, 0.1818], ["Ga", 0.0, 0.5, 0.224], ["Ga", 0.1667, 0.8333, 0.224], ["Ga", 0.0, 0.0, 0.224], ["Ga", 0.1667, 0.3333, 0.224], ["Ga", 0.3333, 0.6667, 0.224], ["Ga", 0.3333, 0.1667, 0.224], ["Ga", 0.5, 0.5, 0.224], ["Ga", 0.6667, 0.8333, 0.224], ["Ga", 0.5, 0.0, 0.224], ["Ga", 0.6667, 0.3333, 0.224], ["Ga", 0.8333, 0.6667, 0.224], ["Ga", 0.8333, 0.1667, 0.224], ["N", 0.1667, 0.6667, 0.2378], ["N", 0.3333, 1.0, 0.2378], ["N", 0.1667, 0.1667, 0.2378], ["N", 0.3333, 0.5, 0.2378], ["N", 0.5, 0.8333, 0.2378], ["N", 0.5, 0.3333, 0.2378], ["N", 0.6667, 0.6667, 0.2378], ["N", 0.8333, 1.0, 0.2378], ["N", 0.6667, 0.1667, 0.2378], ["N", 0.8333, 0.5, 0.2378], ["N", 0.0, 0.8333, 0.2378], ["N", 1.0, 0.3333, 0.2378], ["H", 0.3333, 1.0, 0.2598], ["H", 0.1667, 0.1667, 0.2598], ["H", 0.3333, 0.5, 0.2598], ["H", 0.5, 0.8333, 0.2598], ["H", 0.6667, 0.6667, 0.2598], ["H", 0.6667, 0.1667, 0.2598], ["H", 0.8333, 0.5, 0.2598], ["H", 0.0, 0.8333, 0.2598], ["H", 1.0, 0.3333, 0.2598], ["O", 0.5214, 0.782, 0.68], ["O", 0.2932, 0.5675, 0.8139], ["Ta", 0.648, 0.0093, 0.8645], ["Ta", 0.4849, 0.3303, 0.6683], ["O", 0.0991, 0.7046, 0.9052], ["Ta", 0.6911, 0.3166, 0.8917], ["O", 0.1865, 0.8094, 0.9611], ["O", 0.5539, 0.5407, 0.9091], ["O", 0.9859, 0.8588, 0.6953], ["O", 0.8889, 0.0226, 0.8056], ["O", 0.6253, 0.4101, 0.8648], ["Ta", 0.8274, 0.3307, 0.7778], ["O", 0.0838, 0.8715, 0.8567], ["O", 0.9742, 0.3209, 0.6936], ["O", 0.1222, 0.2985, 0.6437], ["O", 0.6326, 0.3725, 0.9634], ["O", 0.3488, 0.1947, 0.6451], ["O", 0.8322, 0.9898, 0.688], ["O", 0.6237, 0.1599, 0.862], ["Ta", 0.9046, 0.8924, 0.7857], ["O", 0.8756, 0.2572, 0.8085], ["O", 0.3357, 0.0309, 0.8579], ["O", 0.4968, 0.5313, 0.9608], ["O", 0.2194, 0.5359, 0.6887], ["O", 0.639, 0.8668, 0.9616], ["Ta", 0.0206, 0.9974, 0.7229], ["O", 0.0187, 0.1847, 0.9116], ["Ta", 0.6451, 0.9703, 0.6711], ["Ta", 0.3595, 0.5323, 0.93], ["Ta", 0.215, 0.8475, 0.8775], ["O", 0.2057, 0.3311, 0.9597], ["O", 0.2643, 0.8272, 0.7942], ["O", 0.6593, 0.9628, 0.903], ["Ta", 0.4586, 0.4033, 0.8776], ["O", 0.3217, 0.6432, 0.643], ["O", 0.5203, 0.2469, 0.6994], ["O", 0.9689, 0.3693, 0.7516], ["Ta", 0.6657, 0.5261, 0.9414], ["Ta", 0.9999, 0.2026, 0.8307], ["O", 0.8665, 0.3361, 0.8912], ["O", 0.7642, 0.4871, 0.9136], ["O", 0.1589, 0.4932, 0.918], ["Ta", 0.1404, 0.6442, 0.9403], ["O", 0.3584, 0.4594, 0.7728], ["Ta", 0.2695, 0.9826, 0.7745], ["Ta", 0.1622, 0.6542, 0.6602], ["O", 0.8639, 0.708, 0.6409], ["O", 0.2206, 0.0649, 0.9131], ["Ta", 0.4019, 0.0977, 0.9288], ["O", 0.5331, 0.874, 0.8363], ["Ta", 0.8429, 0.826, 0.6652], ["O", 0.3003, 0.3575, 0.9067], ["O", 0.0114, 0.5147, 0.6417], ["O", 0.5354, 0.9926, 0.6435], ["Ta", 0.3706, 0.613, 0.7556], ["Ta", 0.989, 0.1838, 0.67], ["Ta", 0.4064, 0.58, 0.6793], ["O", 0.8872, 0.9814, 0.7497], ["Ta", 0.8154, 0.6352, 0.725], ["O", 0.6222, 0.0581, 0.7022], ["Ta", 0.0425, 0.4843, 0.7172], ["O", 0.4407, 0.5253, 0.8514], ["O", 0.8262, 0.082, 0.8546], ["O", 0.4884, 0.0119, 0.9606], ["O", 0.4783, 0.2604, 0.9046], ["O", 0.3994, 0.4127, 0.692], ["O", 0.0667, 0.0931, 0.8504], ["O", 0.8207, 0.1386, 0.6464], ["O", 0.0283, 0.0371, 0.9603], ["O", 0.4551, 0.6278, 0.7209], ["O", 0.8722, 0.5005, 0.7214], ["Ga", 0.0353, 0.3447, 0.8953], ["O", 0.7287, 0.6702, 0.693], ["O", 0.4244, 0.6823, 0.9089], ["O", 0.2973, 0.6325, 0.9607], ["O", 0.4861, 0.5148, 0.6459], ["O", 0.0969, 0.159, 0.7004], ["O", 0.3422, 0.1179, 0.8017], ["O", 0.5196, 0.4269, 0.8056], ["O", 0.2592, 0.7464, 0.8516], ["O", 0.3342, 0.1591, 0.9608], ["O", 0.9893, 0.0069, 0.6456], ["O", 0.1939, 0.8179, 0.6427], ["O", 0.4638, 0.7703, 0.7795], ["O", 0.8149, 0.4823, 0.7907], ["Ta", 0.2045, 0.0559, 0.837], ["Ta", 0.6513, 0.0186, 0.9416], ["O", 0.6164, 0.1682, 0.9213], ["O", 0.9352, 0.7818, 0.7495], ["O", 0.4015, 0.0184, 0.7467], ["O", 0.3613, 0.934, 0.9075], ["O", 0.1635, 0.2709, 0.8067], ["Ta", 0.3533, 0.4178, 0.8163], ["Ga", 0.6845, 0.5393, 0.7894], ["Ga", 0.5538, 0.1426, 0.7255], ["O", 0.7604, 0.7245, 0.7987], ["O", 0.086, 0.9369, 0.8005], ["O", 0.6682, 0.5475, 0.7491], ["O", 0.3308, 0.2672, 0.8465], ["O", 0.6685, 0.2207, 0.757], ["Ta", 0.3618, 0.7568, 0.8167], ["O", 0.8046, 0.6775, 0.9609], ["O", 0.0875, 0.6589, 0.6962], ["O", 0.1975, 0.5885, 0.7435], ["Ta", 0.148, 0.1696, 0.9339], ["O", 0.808, 0.1554, 0.9598], ["O", 0.0768, 0.3479, 0.8569], ["O", 0.1688, 0.0324, 0.7464], ["O", 0.6419, 0.3774, 0.6444], ["O", 0.7033, 0.8435, 0.6426], ["O", 0.9867, 0.5209, 0.9611]]}, "structure_after_r2scan": {"lattice_angstrom": [[9.567, 5.524, 0.0], [-9.567, 5.524, 0.0], [0.0, 0.0, 46.379]], "sites_fractional": [["Ga", 0.0018, 0.4996, 0.6033], ["Ga", 0.1722, 0.8351, 0.604], ["Ga", 0.0034, 0.0011, 0.6054], ["Ga", 0.1656, 0.3299, 0.6049], ["Ga", 0.3385, 0.6652, 0.6028], ["Ga", 0.3368, 0.169, 0.6056], ["Ga", 0.5013, 0.5022, 0.6058], ["Ga", 0.672, 0.8331, 0.6029], ["Ga", 0.5048, 0.0001, 0.6056], ["Ga", 0.6664, 0.3389, 0.6067], ["Ga", 0.8386, 0.6679, 0.602], ["Ga", 0.8323, 0.1641, 0.6063], ["N", 0.1707, 0.6667, 0.5901], ["N", 0.3397, 0.0033, 0.5919], ["N", 0.1694, 0.1656, 0.5914], ["N", 0.3324, 0.4955, 0.5909], ["N", 0.5043, 0.8333, 0.5906], ["N", 0.5006, 0.3361, 0.5911], ["N", 0.6682, 0.6647, 0.5904], ["N", 0.8374, 0.0024, 0.5906], ["N", 0.6697, 0.1719, 0.5926], ["N", 0.835, 0.499, 0.5909], ["N", 0.0074, 0.8377, 0.5904], ["N", 0.9985, 0.3304, 0.5915], ["Ga", 0.1671, 0.6668, 0.5485], ["Ga", 0.3346, 0.0011, 0.5494], ["Ga", 0.1672, 0.1663, 0.5493], ["Ga", 0.3332, 0.4987, 0.5489], ["Ga", 0.5006, 0.8338, 0.5487], ["Ga", 0.5001, 0.3338, 0.5494], ["Ga", 0.666, 0.6658, 0.5486], ["Ga", 0.8345, 0.001, 0.5489], ["Ga", 0.6675, 0.168, 0.5499], ["Ga", 0.8328, 0.4989, 0.5488], ["Ga", 0.0016, 0.8349, 0.5487], ["Ga", 0.9995, 0.3323, 0.5492], ["N", 0.0, 0.5, 0.5352], ["N", 0.1667, 0.8333, 0.5352], ["N", 0.0, 0.0, 0.5352], ["N", 0.1667, 0.3333, 0.5352], ["N", 0.3333, 0.6667, 0.5352], ["N", 0.3333, 0.1667, 0.5352], ["N", 0.5, 0.5, 0.5352], ["N", 0.6667, 0.8333, 0.5352], ["N", 0.5, 0.0, 0.5352], ["N", 0.6667, 0.3333, 0.5352], ["N", 0.8333, 0.6667, 0.5352], ["N", 0.8333, 0.1667, 0.5352], ["Ga", 0.0, 0.5, 0.493], ["Ga", 0.1667, 0.8333, 0.493], ["Ga", 0.0, 0.0, 0.493], ["Ga", 0.1667, 0.3333, 0.493], ["Ga", 0.3333, 0.6667, 0.493], ["Ga", 0.3333, 0.1667, 0.493], ["Ga", 0.5, 0.5, 0.493], ["Ga", 0.6667, 0.8333, 0.493], ["Ga", 0.5, 0.0, 0.493], ["Ga", 0.6667, 0.3333, 0.493], ["Ga", 0.8333, 0.6667, 0.493], ["Ga", 0.8333, 0.1667, 0.493], ["N", 0.1667, 0.6667, 0.4792], ["N", 0.3333, 1.0, 0.4792], ["N", 0.1667, 0.1667, 0.4792], ["N", 0.3333, 0.5, 0.4792], ["N", 0.5, 0.8333, 0.4792], ["N", 0.5, 0.3333, 0.4792], ["N", 0.6667, 0.6667, 0.4792], ["N", 0.8333, 1.0, 0.4792], ["N", 0.6667, 0.1667, 0.4792], ["N", 0.8333, 0.5, 0.4792], ["N", 0.0, 0.8333, 0.4792], ["N", 1.0, 0.3333, 0.4792], ["Ga", 0.1667, 0.6667, 0.437], ["Ga", 0.3333, 1.0, 0.437], ["Ga", 0.1667, 0.1667, 0.437], ["Ga", 0.3333, 0.5, 0.437], ["Ga", 0.5, 0.8333, 0.437], ["Ga", 0.5, 0.3333, 0.437], ["Ga", 0.6667, 0.6667, 0.437], ["Ga", 0.8333, 1.0, 0.437], ["Ga", 0.6667, 0.1667, 0.437], ["Ga", 0.8333, 0.5, 0.437], ["Ga", 0.0, 0.8333, 0.437], ["Ga", 1.0, 0.3333, 0.437], ["N", 0.0, 0.5, 0.4232], ["N", 0.1667, 0.8333, 0.4232], ["N", 0.0, 0.0, 0.4232], ["N", 0.1667, 0.3333, 0.4232], ["N", 0.3333, 0.6667, 0.4232], ["N", 0.3333, 0.1667, 0.4232], ["N", 0.5, 0.5, 0.4232], ["N", 0.6667, 0.8333, 0.4232], ["N", 0.5, 0.0, 0.4232], ["N", 0.6667, 0.3333, 0.4232], ["N", 0.8333, 0.6667, 0.4232], ["N", 0.8333, 0.1667, 0.4232], ["Ga", 0.0, 0.5, 0.381], ["Ga", 0.1667, 0.8333, 0.381], ["Ga", 0.0, 0.0, 0.381], ["Ga", 0.1667, 0.3333, 0.381], ["Ga", 0.3333, 0.6667, 0.381], ["Ga", 0.3333, 0.1667, 0.381], ["Ga", 0.5, 0.5, 0.381], ["Ga", 0.6667, 0.8333, 0.381], ["Ga", 0.5, 0.0, 0.381], ["Ga", 0.6667, 0.3333, 0.381], ["Ga", 0.8333, 0.6667, 0.381], ["Ga", 0.8333, 0.1667, 0.381], ["N", 0.1667, 0.6667, 0.3672], ["N", 0.3333, 1.0, 0.3672], ["N", 0.1667, 0.1667, 0.3672], ["N", 0.3333, 0.5, 0.3672], ["N", 0.5, 0.8333, 0.3672], ["N", 0.5, 0.3333, 0.3672], ["N", 0.6667, 0.6667, 0.3672], ["N", 0.8333, 1.0, 0.3672], ["N", 0.6667, 0.1667, 0.3672], ["N", 0.8333, 0.5, 0.3672], ["N", 0.0, 0.8333, 0.3672], ["N", 1.0, 0.3333, 0.3672], ["H", 0.3333, 1.0, 0.3452], ["H", 0.1667, 0.1667, 0.3452], ["H", 0.3333, 0.5, 0.3452], ["H", 0.5, 0.8333, 0.3452], ["H", 0.6667, 0.6667, 0.3452], ["H", 0.6667, 0.1667, 0.3452], ["H", 0.8333, 0.5, 0.3452], ["H", 0.0, 0.8333, 0.3452], ["H", 1.0, 0.3333, 0.3452], ["Ga", 0.9957, 0.4993, 0.0008], ["Ga", 0.1668, 0.8304, 0.9996], ["Ga", 0.0014, 0.002, 0.9994], ["Ga", 0.1704, 0.3322, 0.9987], ["Ga", 0.3289, 0.6632, 0.0006], ["Ga", 0.3319, 0.1663, 0.0006], ["Ga", 0.4957, 0.501, 0.0008], ["Ga", 0.6627, 0.8333, 0.0003], ["Ga", 0.4938, 0.9987, 0.0013], ["Ga", 0.6613, 0.3356, 0.0013], ["Ga", 0.8316, 0.6689, 0.0004], ["Ga", 0.8317, 0.1655, 0.9998], ["N", 0.1636, 0.6636, 0.0147], ["N", 0.3293, 0.9985, 0.0143], ["N", 0.1664, 0.1666, 0.0143], ["N", 0.3304, 0.499, 0.0145], ["N", 0.4944, 0.8318, 0.0141], ["N", 0.4945, 0.3342, 0.0149], ["N", 0.6644, 0.6684, 0.0141], ["N", 0.8329, 0.9994, 0.0135], ["N", 0.6645, 0.1681, 0.0135], ["N", 0.8307, 0.501, 0.0142], ["N", 0.0007, 0.834, 0.0127], ["N", 0.0005, 0.3322, 0.0122], ["Ga", 0.1666, 0.6666, 0.0562], ["Ga", 0.3325, 0.9997, 0.0561], ["Ga", 0.1668, 0.167, 0.0559], ["Ga", 0.3327, 0.4996, 0.0561], ["Ga", 0.499, 0.8328, 0.056], ["Ga", 0.4988, 0.3334, 0.0563], ["Ga", 0.6663, 0.667, 0.056], ["Ga", 0.8336, 0.9998, 0.0556], ["Ga", 0.6666, 0.167, 0.0558], ["Ga", 0.8332, 0.5005, 0.0561], ["Ga", 0.0005, 0.8338, 0.0554], ["Ga", 0.0008, 0.3332, 0.0552], ["N", 0.0, 0.5, 0.0698], ["N", 0.1667, 0.8333, 0.0698], ["N", 0.0, 0.0, 0.0698], ["N", 0.1667, 0.3333, 0.0698], ["N", 0.3333, 0.6667, 0.0698], ["N", 0.3333, 0.1667, 0.0698], ["N", 0.5, 0.5, 0.0698], ["N", 0.6667, 0.8333, 0.0698], ["N", 0.5, 0.0, 0.0698], ["N", 0.6667, 0.3333, 0.0698], ["N", 0.8333, 0.6667, 0.0698], ["N", 0.8333, 0.1667, 0.0698], ["Ga", 0.0, 0.5, 0.112], ["Ga", 0.1667, 0.8333, 0.112], ["Ga", 0.0, 0.0, 0.112], ["Ga", 0.1667, 0.3333, 0.112], ["Ga", 0.3333, 0.6667, 0.112], ["Ga", 0.3333, 0.1667, 0.112], ["Ga", 0.5, 0.5, 0.112], ["Ga", 0.6667, 0.8333, 0.112], ["Ga", 0.5, 0.0, 0.112], ["Ga", 0.6667, 0.3333, 0.112], ["Ga", 0.8333, 0.6667, 0.112], ["Ga", 0.8333, 0.1667, 0.112], ["N", 0.1667, 0.6667, 0.1258], ["N", 0.3333, 1.0, 0.1258], ["N", 0.1667, 0.1667, 0.1258], ["N", 0.3333, 0.5, 0.1258], ["N", 0.5, 0.8333, 0.1258], ["N", 0.5, 0.3333, 0.1258], ["N", 0.6667, 0.6667, 0.1258], ["N", 0.8333, 1.0, 0.1258], ["N", 0.6667, 0.1667, 0.1258], ["N", 0.8333, 0.5, 0.1258], ["N", 0.0, 0.8333, 0.1258], ["N", 1.0, 0.3333, 0.1258], ["Ga", 0.1667, 0.6667, 0.168], ["Ga", 0.3333, 1.0, 0.168], ["Ga", 0.1667, 0.1667, 0.168], ["Ga", 0.3333, 0.5, 0.168], ["Ga", 0.5, 0.8333, 0.168], ["Ga", 0.5, 0.3333, 0.168], ["Ga", 0.6667, 0.6667, 0.168], ["Ga", 0.8333, 1.0, 0.168], ["Ga", 0.6667, 0.1667, 0.168], ["Ga", 0.8333, 0.5, 0.168], ["Ga", 0.0, 0.8333, 0.168], ["Ga", 1.0, 0.3333, 0.168], ["N", 0.0, 0.5, 0.1818], ["N", 0.1667, 0.8333, 0.1818], ["N", 0.0, 0.0, 0.1818], ["N", 0.1667, 0.3333, 0.1818], ["N", 0.3333, 0.6667, 0.1818], ["N", 0.3333, 0.1667, 0.1818], ["N", 0.5, 0.5, 0.1818], ["N", 0.6667, 0.8333, 0.1818], ["N", 0.5, 0.0, 0.1818], ["N", 0.6667, 0.3333, 0.1818], ["N", 0.8333, 0.6667, 0.1818], ["N", 0.8333, 0.1667, 0.1818], ["Ga", 0.0, 0.5, 0.224], ["Ga", 0.1667, 0.8333, 0.224], ["Ga", 0.0, 0.0, 0.224], ["Ga", 0.1667, 0.3333, 0.224], ["Ga", 0.3333, 0.6667, 0.224], ["Ga", 0.3333, 0.1667, 0.224], ["Ga", 0.5, 0.5, 0.224], ["Ga", 0.6667, 0.8333, 0.224], ["Ga", 0.5, 0.0, 0.224], ["Ga", 0.6667, 0.3333, 0.224], ["Ga", 0.8333, 0.6667, 0.224], ["Ga", 0.8333, 0.1667, 0.224], ["N", 0.1667, 0.6667, 0.2378], ["N", 0.3333, 1.0, 0.2378], ["N", 0.1667, 0.1667, 0.2378], ["N", 0.3333, 0.5, 0.2378], ["N", 0.5, 0.8333, 0.2378], ["N", 0.5, 0.3333, 0.2378], ["N", 0.6667, 0.6667, 0.2378], ["N", 0.8333, 1.0, 0.2378], ["N", 0.6667, 0.1667, 0.2378], ["N", 0.8333, 0.5, 0.2378], ["N", 0.0, 0.8333, 0.2378], ["N", 1.0, 0.3333, 0.2378], ["H", 0.3333, 1.0, 0.2598], ["H", 0.1667, 0.1667, 0.2598], ["H", 0.3333, 0.5, 0.2598], ["H", 0.5, 0.8333, 0.2598], ["H", 0.6667, 0.6667, 0.2598], ["H", 0.6667, 0.1667, 0.2598], ["H", 0.8333, 0.5, 0.2598], ["H", 0.0, 0.8333, 0.2598], ["H", 1.0, 0.3333, 0.2598], ["O", 0.527, 0.7799, 0.6811], ["O", 0.3004, 0.5533, 0.813], ["Ta", 0.6593, 0.9981, 0.8645], ["Ta", 0.4877, 0.3205, 0.6687], ["O", 0.103, 0.6951, 0.9045], ["Ta", 0.695, 0.3071, 0.8912], ["O", 0.1866, 0.8022, 0.9612], ["O", 0.5561, 0.5335, 0.9089], ["O", 0.9805, 0.8391, 0.6953], ["O", 0.8921, 0.0028, 0.8083], ["O", 0.6308, 0.401, 0.8645], ["Ta", 0.8387, 0.3235, 0.7782], ["O", 0.0954, 0.8536, 0.8536], ["O", 0.9871, 0.3131, 0.6944], ["O", 0.1276, 0.293, 0.6439], ["O", 0.6342, 0.3674, 0.9636], ["O", 0.3498, 0.1876, 0.6455], ["O", 0.8353, 0.9821, 0.6878], ["O", 0.6263, 0.1432, 0.8627], ["Ta", 0.9126, 0.8823, 0.7859], ["O", 0.8907, 0.2452, 0.8076], ["O", 0.3398, 0.0258, 0.8604], ["O", 0.5008, 0.5266, 0.9609], ["O", 0.2309, 0.5287, 0.6882], ["O", 0.6411, 0.8609, 0.9619], ["Ta", 0.0339, 0.9846, 0.7231], ["O", 0.02, 0.1786, 0.9119], ["Ta", 0.651, 0.9672, 0.671], ["Ta", 0.3638, 0.5246, 0.9298], ["Ta", 0.2229, 0.8343, 0.8769], ["O", 0.2118, 0.327, 0.9599], ["O", 0.278, 0.8154, 0.7953], ["O", 0.6636, 0.9532, 0.9032], ["Ta", 0.4638, 0.3952, 0.8773], ["O", 0.3334, 0.6475, 0.6428], ["O", 0.5195, 0.2329, 0.6996], ["O", 0.981, 0.3767, 0.7516], ["Ta", 0.6693, 0.5202, 0.9412], ["Ta", 0.0084, 0.1899, 0.831], ["O", 0.8719, 0.3304, 0.8899], ["O", 0.7657, 0.4752, 0.914], ["O", 0.1614, 0.4842, 0.9183], ["Ta", 0.1455, 0.6387, 0.9401], ["O", 0.3634, 0.4427, 0.7721], ["Ta", 0.2812, 0.9682, 0.775], ["Ta", 0.1777, 0.6598, 0.6603], ["O", 0.8647, 0.701, 0.6406], ["O", 0.223, 0.06, 0.9136], ["Ta", 0.4036, 0.0905, 0.9287], ["O", 0.5504, 0.8621, 0.8357], ["Ta", 0.8424, 0.818, 0.6649], ["O", 0.3035, 0.3497, 0.9064], ["O", 0.023, 0.5175, 0.643], ["O", 0.54, 0.9898, 0.6437], ["Ta", 0.3831, 0.6018, 0.7556], ["Ta", 0.9969, 0.1755, 0.6703], ["Ta", 0.418, 0.5762, 0.6795], ["O", 0.9154, 0.9893, 0.7512], ["Ta", 0.8235, 0.6306, 0.7225], ["O", 0.6333, 0.0563, 0.7024], ["Ta", 0.0576, 0.4825, 0.7165], ["O", 0.4491, 0.5159, 0.8503], ["O", 0.8415, 0.0818, 0.8567], ["O", 0.4912, 0.0055, 0.9608], ["O", 0.4816, 0.2522, 0.9039], ["O", 0.4083, 0.4068, 0.6926], ["O", 0.0754, 0.079, 0.8514], ["O", 0.8275, 0.1346, 0.6469], ["O", 0.0321, 0.0334, 0.9606], ["O", 0.4703, 0.6208, 0.7212], ["O", 0.8886, 0.503, 0.7177], ["Ga", 0.0403, 0.3383, 0.8947], ["O", 0.7239, 0.6606, 0.6919], ["O", 0.4248, 0.6767, 0.9096], ["O", 0.2995, 0.6256, 0.961], ["O", 0.4892, 0.5087, 0.6457], ["O", 0.1045, 0.1431, 0.6995], ["O", 0.3515, 0.1044, 0.8022], ["O", 0.5293, 0.4147, 0.8048], ["O", 0.2802, 0.739, 0.8524], ["O", 0.3393, 0.1541, 0.961], ["O", 0.9923, 0.9993, 0.6456], ["O", 0.1978, 0.8195, 0.6429], ["O", 0.479, 0.7579, 0.7797], ["O", 0.8248, 0.4726, 0.7918], ["Ta", 0.2131, 0.0463, 0.8369], ["Ta", 0.6534, 0.0113, 0.9416], ["O", 0.6184, 0.1602, 0.9213], ["O", 0.9374, 0.7747, 0.7483], ["O", 0.4207, 0.0095, 0.7489], ["O", 0.3598, 0.9221, 0.9089], ["O", 0.1727, 0.2508, 0.807], ["Ta", 0.3623, 0.4044, 0.8154], ["Ga", 0.6936, 0.5272, 0.7879], ["Ga", 0.5627, 0.1371, 0.726], ["O", 0.7664, 0.7114, 0.7971], ["O", 0.0954, 0.927, 0.7991], ["O", 0.6814, 0.5339, 0.7476], ["O", 0.3406, 0.2587, 0.8467], ["O", 0.6818, 0.2181, 0.7567], ["Ta", 0.3774, 0.744, 0.8168], ["O", 0.8076, 0.671, 0.9608], ["O", 0.1173, 0.6666, 0.6976], ["O", 0.213, 0.582, 0.7433], ["Ta", 0.1506, 0.1648, 0.9339], ["O", 0.8086, 0.1487, 0.96], ["O", 0.088, 0.3376, 0.8568], ["O", 0.1866, 0.0123, 0.7439], ["O", 0.6454, 0.3699, 0.645], ["O", 0.7037, 0.8374, 0.6423], ["O", 0.9919, 0.5161, 0.9609]]}, "definitions": "The barrier for holes is the channel's valence edge less the insulator's, and that for electrons is the insulator's conduction edge less the channel's. By our own rule, the glass's valence edge passes over one filled level for every 20 anions, which in oxides usually puts it 0.2 to 0.7 eV under the highest, and with nitrogen can put it further. Its conduction edge passes over up to as many empty levels that are spread over fewer than ten atoms.", "run_times": ["r²SCAN and HSE06 on the channel's crystal (4 atoms): 11 s on 16 vCPUs (Intel Xeon).", "melt, quench and vibrations of the glass with PET-MAD, 6 runs (102 atoms): 1,835 to 2,426 s each on 4 vCPUs (AMD EPYC).", "r²SCAN relaxation of the glass in the DFT code, 6 runs (102 atoms): 229 to 603 s each on 16 vCPUs (AMD EPYC).", "levels of the glass in the DFT code, once with HSE06 and twice with dielectric-dependent PBE0, 6 runs (102 atoms): 253 to 460 s each on 16 vCPUs (AMD EPYC, Intel Xeon).", "melt and quench of the insulator on the channel with PET-MAD, 10 runs (279 atoms): 1,104 to 1,583 s each on 16 vCPUs (AMD EPYC).", "r²SCAN relaxation of the stack in the DFT code, 10 runs (369 atoms): 309 to 1,101 s each on 16 vCPUs (AMD EPYC, Intel Xeon)."]}